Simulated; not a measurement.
{"formula": "Y2GeO4(CO3)", "space_group": "P-1", "property": "Seebeck coefficient against doping and temperature", "of": {"carriers": "holes"}, "method": {"name": "Boltzmann equation at a constant relaxation time, on HSE06's bands with spin–orbit coupling, as our own script fitted them to its levels and r²SCAN's", "program": "The DFT code and BoltzTraP2 26.3.1", "known_error": "In our only tests with gaps over 1 eV in r²SCAN, on three oxides and TiCoSb, whose gaps reach 2.2 eV, it fell short of all 14 measured coefficients, typically by a third."}, "notes": ["BoltzTraP2 interpolated the bands from 161 k-points that symmetry leaves distinct, and misses further points near the edges by about 1 meV.", "Each mass is that of one parabolic band with as many holes and the same conductivity or Seebeck coefficient.", "The values without an axis are for grains of all orientations side by side. In so low a symmetry the axes are the conductivity's principal ones, which are found anew at each doping and temperature.", "While one sign of carrier conducts, the coefficient depends on how the relaxation time changes with energy, and not on its length. The second set of values has scattering in proportion to the density of states, which in doped crystals missed measurements by more, nearly always falling short, and sometimes had the wrong sign.", "The highest power factor is sought among the dopings of 10¹⁷ to 10²¹ per cm³ that give the coefficient the carriers' own sign, and leave the Fermi level within 0.5 eV of the gap.", "Doping only moves the Fermi level in the static crystal's bands, which is crude at 10²¹ per cm³. Phonon drag and polarons are left out, and whether the crystal can be so doped or so heated isn't calculated.", "The remaining notes are on the crystal's structure and ground state.", "The gap in r²SCAN is typically 20 to 30% too narrow, by our tests."], "caution": "Some of these results are doubtful; see the notes after them.", "structure": {"cell": {"a": 6.566, "b": 6.703, "c": 6.729, "alpha": 96.78, "beta": 116, "gamma": 92.9}, "sites": [["Y", "2i", 0.2474, 0.3273, 0.3186], ["Y", "2i", 0.2508, 0.0862, 0.8001], ["Ge", "2i", 0.2368, 0.8376, 0.2547], ["C", "2i", 0.3041, 0.5878, 0.7693], ["O", "2i", 0.039, 0.2477, 0.9514], ["O", "2i", 0.1578, 0.712, 0.7543], ["O", "2i", 0.163, 0.0242, 0.4166], ["O", "2i", 0.234, 0.402, 0.669], ["O", "2i", 0.3744, 0.6569, 0.4118], ["O", "2i", 0.3974, 0.9769, 0.1586], ["O", "2i", 0.4821, 0.354, 0.1228]], "relaxed_in": "r²SCAN", "starting_structure": "a guess, made by putting other elements into another crystal's structure, and relaxing or resizing it with learned potentials"}, "values": {"net_doping_per_cm3": [1e+18, 1e+19, 1e+20, 1e+21], "seebeck_coefficient_microvolt_per_K": {"300 K": [753, 554, 356, 158], "600 K": [779, 580, 381, 176], "900 K": [791, 592, 393, 189]}, "seebeck_coefficient_with_scattering_by_density_of_states_microvolt_per_K": {"300 K": [727, 529, 333, 155], "600 K": [789, 590, 392, 193], "900 K": [805, 607, 408, 206]}, "seebeck_coefficient_by_axis_microvolt_per_K": {"best conducting": {"300 K": [750, 551, 353, 156], "600 K": [777, 578, 379, 174], "900 K": [788, 589, 390, 185]}, "second": {"300 K": [752, 554, 355, 156], "600 K": [782, 584, 385, 182], "900 K": [800, 601, 402, 200]}, "third": {"300 K": [785, 586, 387, 176], "600 K": [785, 587, 387, 177], "900 K": [795, 597, 398, 192]}}, "conductivity_over_relaxation_time_1e18_per_ohm_m_s": {"300 K": [0.0035, 0.035, 0.34, 3.1], "600 K": [0.0023, 0.023, 0.23, 2.1], "900 K": [0.0017, 0.017, 0.17, 1.6]}, "conductivity_over_relaxation_time_by_axis_1e18_per_ohm_m_s": {"best conducting": {"300 K": [0.0076, 0.075, 0.74, 6.5], "600 K": [0.0049, 0.049, 0.48, 4.4], "900 K": [0.0036, 0.036, 0.36, 3.3]}, "second": {"300 K": [0.0021, 0.021, 0.21, 1.9], "600 K": [0.0014, 0.014, 0.14, 1.3], "900 K": [0.0011, 0.011, 0.11, 1.0]}, "third": {"300 K": [0.00079, 0.0079, 0.079, 0.76], "600 K": [0.00059, 0.0059, 0.059, 0.54], "900 K": [0.00046, 0.0045, 0.045, 0.41]}}, "fermi_level_below_the_valence_band_top_eV": {"300 K": [-0.18, -0.12, -0.06, 0.01], "600 K": [-0.4, -0.28, -0.16, -0.03], "900 K": [-0.62, -0.45, -0.27, -0.08]}, "conductivity_mass_in_electron_masses": {"300 K": [8.1, 8.1, 8.2, 9.2], "600 K": [12, 12, 12, 14], "900 K": [16, 16, 17, 18]}, "seebeck_mass_in_electron_masses": {"300 K": [7.5, 7.4, 7.4, 6.5], "600 K": [4.5, 4.5, 4.5, 3.9], "900 K": [3.3, 3.3, 3.3, 2.9]}, "highest_power_factor_over_relaxation_time_1e10_W_per_m_K2_s": {"300 K": 7.9, "600 K": 6.6, "900 K": 5.6}, "doping_at_that_power_factor_per_cm3": {"300 K": 7e+20, "600 K": 8e+20, "900 K": 9e+20}, "seebeck_coefficient_at_that_power_factor_microvolt_per_K": {"300 K": 191, "600 K": 201, "900 K": 203}, "gap_of_these_bands_eV": 6.24}, "ground_state": {"method": "r²SCAN", "program": "dft", "energy_above_hull_meV_per_atom": 0, "magnetic_order": "none"}, "notes_on_the_results": {"notes": ["The holes are so heavy that they may hop rather than move in bands, which the calculation assumes.", "The bands are r²SCAN's, corrected by a fit to HSE06's own levels at 40 k-points. Near the edges the fit misses a point that is left out of it by about 2 meV, on average.", "The bands have a gap of 6.24 eV, against a gap of 5.02 eV in r²SCAN with spin–orbit coupling.", "Within 0.3 eV of their top, the valence bands have maxima at Γ (one valley) and at Γ (one valley, 0.28 eV lower)."]}, "run_times": {"this_property": ["r²SCAN+SOC single point with band energies, 6 runs (22 atoms, 48 k-points): from 20 s (bands at 10 k-points) to 63 s (bands at 71 k-points) on 16 vCPUs, summing to 3.5 min.", "Gaussian-process model of a hybrid's correction to the bands, 3 runs: 1 to 2 s each on 4 vCPUs (AMD EPYC), summing to 4 s.", "HSE06+SOC single point with band energies, 3 runs (22 atoms, 18 k-points, light settings): from 43 s (bands at 9 k-points) to 2.4 min (bands at 12 k-points) on 32 vCPUs, summing to 4.8 min.", "BoltzTraP2, band interpolation and Boltzmann transport (22 atoms, 14 bands, 161 irreducible k-points): 7 s on 4 vCPUs (AMD EPYC).", "BoltzTraP2, band interpolation and search for valleys (22 atoms, 14 bands, 161 irreducible k-points): 3 s on 4 vCPUs (AMD EPYC).", "Together these used 3.5 vCPU-hours."]}}